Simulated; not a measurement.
{"material": "amorphous SiO₂/largely crystalline HfO₂ with an oxide layer of 75% V and 25% Sr", "family": "dipole layers between amorphous silica and largely crystalline hafnia", "design": {"dopant": "V", "codopant": "Sr", "share": 25}, "added_cations_1e14_per_cm2": {"Sr": 1.81, "V": 5.44}, "method": "Learned potentials made this structure. NEP89 quenched the two films, and PET-MAD relaxed them, and then, with every mass set to 25 u, melted the middle of the stack at 5000 K, held it at 3200 K for 4.5 ps, cooled it to 1400 K in 9 ps and then to 100 K, and relaxed it. r²SCAN at 500 eV (PAW, Γ point, dipole correction) then relaxed it for up to 12 steps, towards 0.12 eV/Å. Atoms tagged 0 stayed where the potentials put them, and those tagged 2 moved as one body. The undoped stacks' and crystalline oxides' values were calculated beforehand in the DFT code, with the same PAW files. A threshold shift is the vacuum step of a blank, which is the same stack with a layer of HfO₂, less this stack's.", "check_against_measurements": "This method missed its check: for six elements, differences between mean shifts were 0.32 V off, where 0.25 was allowed and predicting no change gives 0.44. That supports a large change's direction, and not its size. The other quantities are unchecked. Measured with Sr alone, in other stacks: the most negative of five caps of unknown dose (Kirsch et al., Applied Physics Letters, 2008), whose shifts were 0.25 to 0.6 V in size (Sivasubramani et al., VLSI Symposium 2007). No measured shift was compared for V.", "limits": "There is no silicon channel, gate metal or fixed charge, and the layer was put at the interface by hand. The potentials have no explicit long-range electrostatics. PET-MAD's energies favour large dipoles more than r²SCAN's do, so it probably exaggerates differences between layers. The slab's free faces can set its gap. The melt's height is fixed by an assumed volume for each oxide, which the added thickness mostly repeats.", "note": "This is one small glass. Its step scatters from glass to glass by 0.6 to 1.2 V, depending on the layer, so only the mean of many is a prediction. A state's shares are as the DFT code divides it among the atoms, and another division would give other shares.", "zero_of_the_shifts": "The blank only adds HfO₂ to HfO₂, which should shift nothing, yet its vacuum step lies 0.26 ± 0.05 V from that of the stack with no layer, for an unknown cause. So the zero of these shifts is unsure by about that much, and those from the blank were mostly more negative than the measured ones.", "threshold_shift_of_all_cells_V": {"mean": -0.378, "standard_error": 0.071, "cells": 126, "mean_from_the_stack_with_no_layer": -0.111}, "r2SCAN": {"vacuum_step_hafnia_less_silica_eV": -1.51, "slab_gap_eV": 1.36, "highest_filled_state_shares": {"O": 0.94, "Si": 0.04, "Hf": 0.0, "V": 0.0, "Sr": 0.02}, "lowest_empty_state_shares": {"O": 0.23, "Si": 0.0, "Hf": 0.03, "V": 0.74, "Sr": 0.0}, "threshold_shift_V": -0.386, "largest_force_left_eV_per_angstrom": 0.113, "dopants": {"Sr": {"effective_coordination_number": 5.23, "oxygen_bond_angstrom": 2.496, "share_of_its_oxygens_on_Si": 0.58, "share_of_its_oxygens_on_Hf": 0.58}, "V": {"effective_coordination_number": 4.14, "oxygen_bond_angstrom": 1.761, "share_of_its_oxygens_on_Si": 0.2, "share_of_its_oxygens_on_Hf": 0.72}}, "Si_O_Si_bridges": 43, "oxygens_on_one_Si": 10, "O_O_bonds": 0}, "structure_from_the_learned_potentials": {"cell_angstrom": [10.5, 10.5, 30.0], "elements": "O O O O Si Si O Si Si Si Si O O Si O O O O Si O O O Si O O O Si Si O Si Si Si Si O O O O Si O O O Si O Si O O O O Si O O O O O O Si Si O Si O O O O O Si O O O O Si O O Hf O O O O O O O O O O O O O O Hf O Hf O Hf O O Hf O O O O O Hf Hf O Hf O O O O O Hf O Hf Hf Hf O Hf O Hf O Hf O O O O O O Hf Hf Hf O Hf O O O Hf Hf Hf O O O O Hf Hf O O V O O V V O O O V O Sr O O O O O O O Sr V V O O O", "tags": "1110011010111111010010010010010001010111011110111000001101001110101001011121111211222112221122121211212122222221122212121212111222121121211211121111111111111111111111111", "positions_angstrom": [[1.428, 3.762, 10.941], [5.712, 1.195, 15.55], [9.813, 6.371, 13.915], [1.158, 9.436, 7.447], [10.282, 9.322, 8.253], [8.716, 7.385, 13.171], [1.818, 9.862, 12.746], [3.871, 9.848, 6.761], [9.466, 4.728, 13.979], [7.702, 5.45, 6.712], [3.808, 0.23, 9.67], [6.048, 8.406, 12.318], [0.917, 6.371, 10.731], [4.271, 4.572, 13.802], [8.331, 7.707, 19.15], [8.077, 4.493, 13.118], [6.388, 6.367, 6.513], [9.464, 8.722, 12.554], [8.786, 3.986, 9.105], [4.925, 8.612, 6.591], [10.277, 4.529, 9.141], [4.45, 1.598, 9.082], [5.206, 7.167, 7.274], [7.786, 9.966, 10.99], [5.641, 7.363, 8.839], [8.546, 9.056, 5.673], [4.772, 7.384, 12.586], [4.771, 2.083, 7.569], [7.656, 3.997, 5.978], [1.074, 5.027, 9.955], [1.164, 9.407, 5.835], [3.706, 4.853, 8.169], [9.131, 0.048, 6.076], [4.802, 4.916, 9.339], [3.899, 6.18, 7.233], [8.235, 3.914, 10.621], [9.299, 10.493, 7.705], [7.768, 5.111, 11.626], [7.628, 7.598, 14.373], [3.661, 8.159, 13.433], [9.624, 7.906, 7.792], [9.398, 9.751, 11.228], [4.247, 7.011, 11.07], [7.273, 7.308, 15.994], [5.007, 10.11, 10.618], [0.422, 7.996, 5.427], [2.431, 0.517, 10.494], [2.811, 4.453, 13.078], [5.299, 6.276, 10.045], [3.931, 3.467, 7.337], [6.352, 2.299, 7.437], [4.395, 0.877, 6.526], [0.125, 0.099, 5.369], [2.744, 9.601, 5.576], [8.495, 4.914, 18.829], [1.461, 0.611, 11.831], [9.46, 7.758, 6.157], [8.437, 6.594, 11.783], [7.792, 2.586, 6.783], [8.871, 6.288, 5.936], [6.357, 5.617, 11.068], [6.298, 0.566, 12.756], [5.024, 5.942, 13.332], [8.246, 1.367, 5.794], [6.27, 9.869, 11.615], [8.867, 2.793, 7.994], [10.324, 0.554, 11.569], [2.251, 5.004, 8.868], [7.91, 5.144, 8.318], [1.563, 3.55, 12.506], [3.472, 9.816, 8.349], [10.166, 9.249, 9.876], [2.038, 2.621, 19.0], [8.612, 0.306, 18.653], [1.47, 9.553, 24.628], [0.382, 6.051, 20.733], [0.384, 9.63, 20.622], [3.396, 8.146, 18.914], [3.513, 6.119, 17.663], [6.713, 6.054, 24.631], [3.24, 6.138, 20.868], [9.298, 4.166, 15.462], [1.785, 7.802, 22.811], [9.528, 9.558, 24.578], [9.524, 6.062, 24.586], [5.217, 9.25, 17.345], [8.564, 2.603, 20.972], [5.565, 0.805, 24.199], [4.315, 4.312, 22.618], [8.157, 6.058, 23.109], [3.468, 4.148, 18.989], [1.89, 9.541, 19.311], [4.315, 0.805, 22.613], [7.04, 4.307, 22.815], [4.735, 4.55, 17.228], [7.039, 0.806, 22.815], [3.057, 0.767, 19.024], [4.271, 6.065, 24.576], [8.368, 5.984, 20.972], [0.884, 4.398, 18.983], [5.569, 4.306, 24.203], [4.591, 0.878, 20.453], [7.039, 7.806, 22.817], [4.752, 4.195, 20.586], [1.788, 0.805, 22.811], [9.567, 0.806, 22.625], [9.527, 2.556, 24.58], [6.714, 9.556, 24.631], [1.785, 4.309, 22.805], [2.903, 9.554, 23.095], [4.272, 9.557, 24.568], [9.411, 0.772, 20.515], [9.801, 7.827, 20.524], [0.322, 0.804, 24.206], [9.566, 4.309, 22.626], [5.564, 7.806, 24.203], [3.196, 9.522, 21.004], [0.323, 4.305, 24.206], [5.972, 4.895, 18.926], [0.32, 7.803, 24.209], [5.983, 7.488, 18.966], [1.469, 6.051, 24.629], [5.725, 9.622, 20.369], [1.47, 2.558, 24.622], [3.3, 0.211, 16.267], [5.697, 2.511, 20.602], [2.676, 9.545, 14.596], [2.905, 6.056, 23.098], [8.155, 9.556, 23.107], [4.272, 2.557, 24.567], [9.753, 4.274, 20.364], [6.713, 2.556, 24.627], [1.056, 8.668, 14.964], [1.76, 1.963, 12.684], [8.157, 2.556, 23.105], [4.635, 7.911, 20.555], [2.904, 2.558, 23.093], [3.142, 2.58, 20.944], [0.387, 2.136, 20.035], [9.567, 7.803, 22.625], [6.736, 3.986, 16.638], [2.001, 6.049, 19.287], [7.016, 9.455, 18.628], [4.314, 7.805, 22.615], [1.035, 2.201, 17.268], [5.308, 1.496, 13.867], [0.589, 10.293, 17.981], [7.596, 8.719, 16.75], [4.651, 0.953, 17.005], [10.119, 1.206, 17.344], [5.149, 3.204, 13.434], [4.114, 2.555, 17.209], [0.832, 7.704, 18.869], [4.383, 7.75, 17.194], [8.943, 2.758, 17.547], [1.365, 7.383, 12.664], [8.308, 6.216, 16.574], [8.378, 9.531, 21.017], [4.09, 4.575, 15.376], [5.891, 6.115, 20.972], [9.748, 0.652, 15.902], [0.243, 4.035, 13.3], [5.734, 6.777, 16.32], [10.082, 8.386, 16.724], [8.335, 4.256, 17.001], [7.09, 6.162, 19.61], [3.344, 8.118, 16.019], [3.864, 0.797, 13.754], [5.692, 0.801, 18.455]]}, "structure_after_r2SCAN": {"cell_angstrom": [10.5, 10.5, 30.0], "elements": "O O O O Si Si O Si Si Si Si O O Si O O O O Si O O O Si O O O Si Si O Si Si Si Si O O O O Si O O O Si O Si O O O O Si O O O O O O Si Si O Si O O O O O Si O O O O Si O O Hf O O O O O O O O O O O O O O Hf O Hf O Hf O O Hf O O O O O Hf Hf O Hf O O O O O Hf O Hf Hf Hf O Hf O Hf O Hf O O O O O O Hf Hf Hf O Hf O O O Hf Hf Hf O O O O Hf Hf O O V O O V V O O O V O Sr O O O O O O O Sr V V O O O", "tags": "1110011010111111010010010010010001010111011110111000001101001110101001011121111211222112221122121211212122222221122212121212111222121121211211121111111111111111111111111", "positions_angstrom": [[1.64, 3.653, 10.883], [6.079, 1.28, 15.416], [10.052, 6.398, 13.788], [1.158, 9.436, 7.447], [10.282, 9.322, 8.253], [8.931, 7.395, 13.084], [1.952, 9.904, 12.835], [3.871, 9.848, 6.761], [9.704, 4.769, 13.871], [7.702, 5.45, 6.712], [3.897, 0.198, 9.663], [6.262, 8.437, 12.236], [0.956, 6.216, 10.886], [4.51, 4.618, 13.744], [8.868, 7.817, 19.068], [8.27, 4.544, 13.088], [6.388, 6.367, 6.513], [9.658, 8.741, 12.498], [8.786, 3.986, 9.105], [4.925, 8.612, 6.591], [10.293, 4.474, 9.22], [4.45, 1.598, 9.082], [5.206, 7.167, 7.274], [7.964, 9.992, 10.913], [5.641, 7.363, 8.839], [8.546, 9.056, 5.673], [4.978, 7.453, 12.557], [4.771, 2.083, 7.569], [7.656, 3.997, 5.978], [1.124, 4.94, 9.997], [1.164, 9.407, 5.835], [3.706, 4.853, 8.169], [9.131, 0.048, 6.076], [4.794, 4.926, 9.356], [3.899, 6.18, 7.233], [8.229, 3.9, 10.617], [9.299, 10.493, 7.705], [7.86, 5.142, 11.606], [7.876, 7.598, 14.31], [3.912, 8.296, 13.386], [9.624, 7.906, 7.792], [9.562, 9.792, 11.208], [4.338, 7.039, 11.097], [7.681, 7.35, 15.943], [5.172, 10.092, 10.525], [0.422, 7.996, 5.427], [2.573, 0.459, 10.558], [3.043, 4.463, 13.032], [5.343, 6.274, 10.043], [3.931, 3.467, 7.337], [6.352, 2.299, 7.437], [4.395, 0.877, 6.526], [0.125, 0.099, 5.369], [2.744, 9.601, 5.576], [8.978, 5.027, 18.763], [1.617, 0.628, 11.882], [9.46, 7.758, 6.157], [8.541, 6.622, 11.718], [7.792, 2.586, 6.783], [8.871, 6.288, 5.936], [6.443, 5.644, 11.038], [6.483, 0.623, 12.622], [5.224, 6.027, 13.324], [8.246, 1.367, 5.794], [6.444, 9.897, 11.517], [8.867, 2.793, 7.994], [10.49, 0.582, 11.576], [2.251, 5.004, 8.868], [7.91, 5.144, 8.318], [1.796, 3.55, 12.461], [3.472, 9.816, 8.349], [10.306, 9.259, 9.867], [2.584, 2.745, 18.87], [9.172, 0.378, 18.541], [2.064, 9.698, 24.533], [0.952, 6.184, 20.664], [0.943, 9.777, 20.531], [3.934, 8.288, 18.83], [3.946, 6.261, 17.572], [7.307, 6.199, 24.536], [3.825, 6.276, 20.768], [9.628, 4.216, 15.368], [2.379, 7.947, 22.716], [10.122, 9.702, 24.484], [10.118, 6.207, 24.491], [5.705, 9.38, 17.242], [9.151, 2.742, 20.877], [6.159, 0.95, 24.105], [4.909, 4.457, 22.523], [8.751, 6.203, 23.014], [3.982, 4.299, 18.898], [2.434, 9.689, 19.218], [4.909, 0.95, 22.518], [7.635, 4.452, 22.72], [5.192, 4.713, 17.125], [7.634, 0.951, 22.72], [3.625, 0.898, 18.918], [4.865, 6.21, 24.481], [8.956, 6.125, 20.877], [1.404, 4.51, 18.919], [6.163, 4.451, 24.108], [5.157, 1.036, 20.354], [7.633, 7.952, 22.723], [5.302, 4.343, 20.479], [2.382, 0.95, 22.716], [10.161, 0.951, 22.53], [10.121, 2.701, 24.485], [7.308, 9.702, 24.536], [2.38, 4.454, 22.711], [3.497, 9.699, 23.0], [4.866, 9.702, 24.473], [9.966, 0.89, 20.411], [10.36, 7.965, 20.44], [0.916, 0.949, 24.111], [10.16, 4.454, 22.531], [6.159, 7.951, 24.109], [3.762, 9.666, 20.907], [0.917, 4.45, 24.112], [6.457, 5.089, 18.824], [0.914, 7.948, 24.114], [6.509, 7.64, 18.869], [2.063, 6.196, 24.534], [6.287, 9.771, 20.278], [2.064, 2.703, 24.527], [3.734, 0.31, 16.238], [6.264, 2.667, 20.484], [2.963, 9.627, 14.607], [3.5, 6.201, 23.003], [8.749, 9.701, 23.012], [4.866, 2.702, 24.472], [10.279, 4.42, 20.277], [7.308, 2.701, 24.532], [1.449, 8.612, 15.032], [1.963, 1.973, 12.721], [8.751, 2.701, 23.011], [5.192, 8.056, 20.464], [3.498, 2.703, 22.998], [3.72, 2.722, 20.838], [0.965, 2.177, 19.888], [10.162, 7.948, 22.53], [7.176, 4.021, 16.592], [2.53, 6.162, 19.226], [7.488, 9.612, 18.509], [4.908, 7.95, 22.52], [1.57, 2.34, 17.141], [5.577, 1.587, 13.763], [1.147, 10.419, 17.863], [8.036, 8.77, 16.663], [5.096, 1.065, 16.931], [10.655, 1.338, 17.252], [5.425, 3.296, 13.318], [4.602, 2.673, 17.157], [1.372, 7.843, 18.824], [4.85, 7.881, 17.136], [9.461, 2.865, 17.521], [1.632, 7.418, 12.652], [8.732, 6.278, 16.537], [8.956, 9.655, 20.929], [4.396, 4.606, 15.328], [6.487, 6.277, 20.899], [10.26, 0.793, 15.811], [0.458, 4.058, 13.194], [6.156, 6.801, 16.298], [10.486, 8.47, 16.792], [8.77, 4.323, 16.942], [7.647, 6.313, 19.515], [3.843, 8.249, 15.941], [4.116, 0.916, 13.74], [6.243, 0.925, 18.337]]}, "run_times": ["melt and quench of 2 cells with the learned potential PET-MAD, 64 runs (169 atoms): 2,301 to 7,429 s each on 4 vCPUs (AMD EPYC, Intel Xeon).", "r²SCAN relaxation, 128 runs (169 atoms): 111 to 795 s each on 16 vCPUs (AMD EPYC, Intel Xeon).", "HSE06 single point, 4 runs (169 atoms): 723 to 1,147 s each on 16 vCPUs (AMD EPYC, Intel Xeon)."]}